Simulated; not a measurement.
{"property": "capture of carriers at a defect's level", "host": "monoclinic HfO₂", "formula": "HfO2", "space_group": "P2_1/c", "defect": "C on a site of O next to an interstitial Li", "symbol": "C_O–Li_i", "level": "(+1/0)", "lies_on": "site 1 of O's 2 kinds (4 Hf at a mean 2.20 Å in the crystal)", "method": "Every value is calculated by DFT, and not measured, in our plane-wave PAW DFT code. Each is under its method's name: the screened hybrid HSE06; DD-r²SCAN, which is r²SCAN with a share of 1/ε∞ = 0.22 of unscreened exact exchange; the middle-range hybrid HISS; or plain r²SCAN, whose gap is too narrow. The cell has 144 sites, on r²SCAN's lattice, with one mean-value k-point and smooth cutoffs centred on 510 eV (HSE06 and HISS) and 540 eV (DD-r²SCAN and r²SCAN). Each charge's start came from a search of many sites, shapes and spins in r²SCAN and HSE06, on an earlier build. HSE06 relaxed those starts. To find two states that a downhill path joins, one charge's structure is then given the other charge and relaxed. Each method relaxed both states at those spins, and followed each along the line through the minima, with closed shells kept unpolarised. Lower electronic states were searched for at both minima's structures, and not at the other points. The points take a looser SCF tolerance than the default, which moved a test's energy by under 0.2 meV. Where the carrier leaves its orbital on the defect, the difference of the two curves is extended as a straight line. Levels have Kumagai and Oba's correction (Phys. Rev. B 89, 195205), and count from that method's own band edges. The ions beyond the cell are added, as a second vibration that a point charge displaces, to the relaxation energies, Huang–Rhys factors, light, barriers and cross-sections. Cross-sections follow Alkauskas, Yan and Van de Walle (Phys. Rev. B 90, 075202), on each method's anharmonic curves. All take HSE06's electron–phonon coupling with the bands within 26 meV of the edge, uncorrected for the cell's charge, and a point charge's Sommerfeld factor at HSE06's harmonic mean mass. That analysis is by our own code. There is no spin–orbit coupling, dispersion term, vibrational entropy or narrowing of the gap by vibrations.", "lab_check": {"result": "This kind missed most of the marks that were set before it was compared with measurements. Only its levels passed. The figures are HSE06's, mostly for Si, Ge and GaN, and no gate oxide or silicon nitride was checked.", "levels": "Passed in HSE06 and DD-r²SCAN, and missed in the other two. 55 of 57 were found, and missed by 0.13 eV on average (10% of the gap), and by up to 0.67. DD-r²SCAN's missed by 0.13, HISS's by 0.18 and r²SCAN's by 0.28. Differences within a host missed by 0.14 eV, which is 90% of their mean size, though those over 0.2 eV had the right sign in 93% of pairs. The only three in oxides (Ga₂O₃ and ZnO) were all about 0.4 eV too shallow (34 to 71% of their depth). HSE06's gaps of GaN and AlN are 8% too narrow, and the other hybrids' 5 to 16% too wide. Oxides' gaps may be further off.", "relaxation_energies": "Missed. 20 were too large by 0.17 eV on average (53% of the measured mean), as an offset and not a factor, and the other hybrids' were larger still. In GaN about 0.07 eV of that comes from how the measured ones are defined. Changes within a host were good to 28%, and those over 0.1 eV had the right sign in 96% of pairs. Ten phonon energies were 37% too low, largely as they leave out the ions beyond the cell.", "light": "Missed. All 16 energies were too low, by 0.45 eV on average (17%; DD-r²SCAN's missed by 12% and HISS's by 11%) and by up to 1.3 in ZnO, though changes over 0.2 eV within a host all had the right sign. Ten widths in GaN were within 11% on average, but their order was unreliable.", "cross_sections": "Missed badly. 30 of 44 got a value. The 16 that release under three times their relaxation energy were off by a median factor of 10, and by up to 10⁵. The other 14 were off by a median factor of about 6,000, and by up to 10¹⁰ or more, nearly all too low, as were all 7 at attractive centres.", "barriers": "Missed. The cross-sections' own had a value for only 11, which missed by 0.02 eV on average, or as much as their size. Of the 16 classical barriers on the curves, 8 were under 0.1 eV, and the rest were 0.12 to 2.3 eV. So a high barrier or a small cross-section here doesn't show that the real capture is slow."}, "known_error": "A random sample, of 69 levels of 25 defects, was repeated in HSE06 in a cell about twice as large, at one k-point. In gaps over 2 eV the levels moved by 0.3% of the gap on average, the relaxation energies by 1.5% of their mean and the barriers by 5% of theirs. In narrower gaps those were 1.3%, 7% and 27%, the last mostly in a few cases. Cross-sections typically moved under twofold, but at worst by over 10⁵ (in Ge). By the later, fuller set of those repeats, about one in nine distances between the minima, and one in seven Huang–Rhys factors, moved by 10% or more. Searching 26 crossings in all coordinates changed their barriers by about 20% of their mean, and lowered 5 by over 0.1 eV. In a small cell, VASP's HSE06 repeated 172 sums of the two relaxation energies to 0.3% of their mean in the wider gaps, and to 0.5% in the narrower. In one more it ended in another electronic state, and was 55% higher. A barrier that rests on an extended curve is rough. Searching 61 defects again, with three times the random moves, found a lower state at 7 of their 183 stable charges (4%).", "definitions": "Q is the mass-weighted distance along the straight line from the higher charge's minimum (x = 0) to the lower's (x = 1). A charge's relaxation energy is its energy at the other's structure above its own minimum. Its phonon energy is from the cell's curvature along Q about that minimum, and its Huang–Rhys factor counts the phonons in its relaxation. A barrier on the curves is the least classical energy at which the two states meet, with the carrier at its band's edge. Tunnelling or a crossing off the line can make a real activation energy far lower, and a repulsive centre's field adds to it. Marcus's is (released − λ)²/4λ, for the mean relaxation energy λ, where the two are within twofold. A capture is inverted if it releases more than the final charge's relaxation energy. Light's energies are vertical ones, between the level and that band's edge. They're given where they lie in the gap and both charges keep the carrier on the defect, and don't show that it glows. A width is at half height, for a Gaussian. It takes one vibration along the line for all those in the cell, and so is narrower than they would give wherever soft and stiff ones both take part. A cross-section is for direct capture by many phonons alone, into one final structure, and is the coefficient over √(3kT/m), with the density-of-states mass. It leaves out capture through excited or hydrogen-like states, other vibrations, Auger capture and light, so a real one can be far larger. The carrier is taken to be in its band, though many oxides trap holes by themselves. A host's atom between the sites, with an empty site beside it, has sometimes just swung aside by about 1 Å, with its bonds whole. A small v is a vacancy.", "notes_with_values_in_HSE06_unless_they_name_another_method": ["In this host HSE06 traps a hole with no defect, about 0.11 eV from its band's edge. So a defect binds one only by as much as its level is deeper than that.", "Some of these results are doubtful; see the notes after them."], "band_gap_eV": {"HSE06": 5.72, "DD-r²SCAN": 6.58, "HISS": 6.58, "r²SCAN": 4.59}, "level_above_valence_band_eV": {"HSE06": 2.94, "DD-r²SCAN": 3.22, "HISS": 3.46, "r²SCAN": 1.99}, "distance_between_the_minima_u½Å": {"HSE06": 5.07, "DD-r²SCAN": 5.08, "HISS": 5.02, "r²SCAN": 5.02}, "longest_move_of_an_atom_Å": {"HSE06": 0.48, "DD-r²SCAN": 0.48, "HISS": 0.48, "r²SCAN": 0.45}, "part_of_each_relaxation_energy_from_ions_beyond_the_cell_eV": 0.28, "states": [{"charge": 1, "net_spin_μB": 0, "structure_in_HSE06": "One C lies 0.44 Å from a 4-fold site of O, with 1 O at 1.59 Å, 4 Hf at 2.12 to 2.33 Å and 1 Li at 2.25 Å. One Li lies between the sites, with 5 O at 1.84 to 2.40 Å, 1 C at 2.25 Å and 5 Hf at 2.60 to 2.81 Å. Those two atoms are 2.25 Å apart.", "relaxation_energy_eV": {"HSE06": 2.11, "DD-r²SCAN": 2.13, "HISS": 2.2, "r²SCAN": 1.78}, "phonon_energy_meV": {"HSE06": 40, "DD-r²SCAN": 40, "HISS": 42, "r²SCAN": 37}, "Huang_Rhys_factor": {"HSE06": 49.0, "DD-r²SCAN": 50.0, "HISS": 49.0, "r²SCAN": 44.0}}, {"charge": 0, "net_spin_μB": 1, "structure_in_HSE06": "One C lies on a 4-fold site of O, with 4 Hf at 2.16 to 2.25 Å, 5 O at 2.42 to 2.80 Å and 1 Li at 2.55 Å. One Li lies between the sites, with 4 O at 1.82 to 2.30 Å and 5 Hf at 2.58 to 2.81 Å. Those two atoms are 2.55 Å apart.", "relaxation_is_a_rough_one_from_an_extended_curve_in": "r²SCAN", "relaxation_energy_eV": {"HSE06": 2.78, "DD-r²SCAN": 3.0, "HISS": 3.08, "r²SCAN": 2.86}, "phonon_energy_meV": {"HSE06": 33, "DD-r²SCAN": 34, "HISS": 35, "r²SCAN": 31}, "Huang_Rhys_factor": {"HSE06": 79.0, "DD-r²SCAN": 85.0, "HISS": 84.0, "r²SCAN": 87.0}}], "electron_capture": {"reaction": "C_O–Li_i(+1) + e⁻ → C_O–Li_i(0)", "centre": "attractive", "energy_released_eV": {"HSE06": 2.78, "DD-r²SCAN": 3.36, "HISS": 3.12, "r²SCAN": 2.6}, "barrier_rests_on_an_extended_curve_in": "HSE06, DD-r²SCAN, HISS and r²SCAN", "barrier_on_the_curves_eV": {"HSE06": 0.01, "DD-r²SCAN": 0.0, "HISS": 0.0, "r²SCAN": 0.01}, "Marcus's_barrier_eV": {"HSE06": 0.01, "DD-r²SCAN": 0.06, "HISS": 0.02, "r²SCAN": 0.01}, "emitted_light_eV": {"DD-r²SCAN": 0.36}, "absorbed_light_that_frees_the_carrier_eV": {"HSE06": 4.89, "DD-r²SCAN": 5.49, "HISS": 5.32, "r²SCAN": 4.38}, "doubts_on_the_cross_section": "A value over 2.7e-14 cm² passes what s-wave scattering allows at 300 K, so it only shows that the capture is very fast.", "direct_multiphonon_cross_section_at_300_K_cm²": {"HSE06": 3.7e-13, "DD-r²SCAN": 4e-13, "HISS": 3.6e-13}, "its_range_among_the_hybrids_in_decades": 0.0, "in_HSE06": {"coupling_eV_per_u½Å": 0.03, "coupling_taken_at": "C_O–Li_i(0)", "Sommerfeld_factor_at_300_K": 10.0, "coefficient_at_300_K_cm³_per_s": 3.4e-06, "cross_section_cm²": {"150 K": 8.2e-13, "450 K": 2.2e-13}, "its_activation_energy_near_300_K_eV": -0.03}}, "hole_capture": {"reaction": "C_O–Li_i(0) + h⁺ → C_O–Li_i(+1)", "centre": "neutral", "energy_released_eV": {"HSE06": 2.94, "DD-r²SCAN": 3.22, "HISS": 3.46, "r²SCAN": 1.99}, "barrier_on_the_curves_eV": {"DD-r²SCAN": "not found, as the level stops moving", "HISS": "not found, as the level stops moving", "r²SCAN": 0.02}, "Marcus's_barrier_eV": {"HSE06": 0.03, "DD-r²SCAN": 0.04, "HISS": 0.06, "r²SCAN": 0.01}, "emitted_light_eV": {"HSE06": 0.83, "DD-r²SCAN": 1.09, "HISS": 1.25, "r²SCAN": 0.2}, "its_width_at_0_K_eV": {"HSE06": 0.47, "DD-r²SCAN": 0.48, "HISS": 0.48}, "absorbed_light_that_frees_the_carrier_eV": {"HSE06": 5.72, "DD-r²SCAN": 6.22, "HISS": 6.54}, "doubts_on_the_cross_section": "In HSE06 the curves cross close to the minimum at which the coupling was taken, where a coupling that is linear in the move vanishes, so the cross-section may be off tenfold or more, mostly by being too small. With the coupling at C_O–Li_i(+1) instead, HSE06 gives 7.4e-20 cm², though that coupling may be another orbital's.", "direct_multiphonon_cross_section_at_300_K_cm²": {"HSE06": 1.4e-18}, "in_HSE06": {"coupling_eV_per_u½Å": 0.021, "coupling_taken_at": "C_O–Li_i(0)", "Sommerfeld_factor_at_300_K": 1.0, "coefficient_at_300_K_cm³_per_s": 9.3e-12, "cross_section_cm²": {"150 K": 7.7e-19, "450 K": 3.1e-18}, "its_activation_energy_near_300_K_eV": 0.04}}, "agreement_between_methods": {"the_level_lies": {"in the gap's upper half": "HSE06 and HISS", "in the gap's lower half": "DD-r²SCAN and r²SCAN"}, "the_lower_barrier_on_the_curves_is": {"the electron's": "HSE06", "neither, within 0.05 eV or both too high": "r²SCAN"}, "the_electron's_capture_is": {"inverted": "HSE06, DD-r²SCAN and HISS", "not inverted": "r²SCAN"}, "the_hole's_capture_is": {"inverted": "HSE06, DD-r²SCAN, HISS and r²SCAN"}, "range_of_λ_among_the_hybrids_as_percent_of_its_mean": 8}, "atoms_in_HSE06": {"orbital_that_takes_the_carrier": "By Löwdin's projections at x = 0.5 and one k-point, which can make like atoms differ, it has 43% on C1 (mostly p), 19% on O1 (mostly p) and 11% on Hf3 (mostly d), and 2% on the half of the atoms that is furthest from the defect.", "bonds_and_near_distances_that_change_most_Å_from_+1_to_0": ["C1–O1 1.589 → 2.418", "Hf6–O1 2.627 → 2.068", "C1–Li1 2.248 → 2.553", "O1–Li1 2.104 → 2.394", "Hf3–C1 2.333 → 2.193", "O8–Hf6 2.073 → 2.182"], "columns": "atom | place at x = 0, in Å from the defect's middle | move to x = 1, in Å | moments at x = 0 and 1, in μB | Bader charges likewise", "nearest_atoms": ["C1 | 0.80 -0.73 -0.29 | 0.35 0.03 0.08 | 0.00 0.51 | -1.22 -1.65", "Li1 | -0.80 0.73 0.29 | 0.01 0.11 0.09 | 0.00 0.01 | 0.87 0.87", "O1 | -0.64 -1.00 -0.90 | -0.45 -0.07 -0.14 | 0.00 0.10 | -1.21 -1.35", "O2 | -1.58 -0.35 1.56 | 0.01 0.03 -0.02 | 0.00 0.00 | -1.41 -1.41", "O3 | -2.00 2.16 0.50 | -0.02 0.03 0.02 | 0.00 0.00 | -1.41 -1.42", "O4 | 0.70 1.92 -0.49 | -0.04 -0.02 0.05 | 0.00 0.00 | -1.44 -1.44", "Hf1 | -0.35 -1.95 1.01 | 0.04 0.07 -0.14 | 0.00 0.04 | 2.63 2.65", "Hf2 | 0.24 0.49 -2.07 | -0.06 -0.15 0.12 | 0.00 0.07 | 2.65 2.65", "Hf3 | 1.84 0.74 1.20 | 0.04 0.04 0.04 | 0.00 0.11 | 2.69 2.65", "Hf4 | 2.21 -2.25 -1.37 | 0.03 -0.01 -0.01 | 0.00 0.04 | 2.72 2.70", "O5 | 0.26 1.83 2.13 | 0.00 0.02 0.02 | 0.00 0.00 | -1.42 -1.43", "O6 | -1.60 1.41 -2.11 | 0.00 0.02 0.00 | 0.00 0.00 | -1.38 -1.37", "Hf5 | -3.32 0.75 1.30 | -0.01 0.00 -0.01 | 0.00 0.00 | 2.76 2.76", "O7 | 0.69 -3.48 -0.34 | 0.02 0.01 -0.04 | 0.00 0.00 | -1.40 -1.40", "Hf6 | -2.87 -2.31 -1.36 | 0.10 0.07 0.01 | 0.00 0.01 | 2.76 2.77", "O8 | -4.38 -3.38 -0.42 | 0.01 0.01 0.03 | 0.00 0.00 | -1.39 -1.41"]}, "curves_in_HSE06": {"columns": "x | Q in u½Å | the cell's energy in eV above its own minimum, of C_O–Li_i(+1) | of C_O–Li_i(0). Brackets mark a point that the curve leaves out, as one charge's electrons are changing their state there or before it, and a dash one that wasn't obtained.", "points": ["-0.51 | -2.59 | 2.685 | –", "-0.41 | -2.10 | 1.464 | –", "-0.30 | -1.51 | 0.632 | –", "-0.22 | -1.10 | 0.295 | (3.005)", "0.00 | 0.00 | 0.000 | (2.492)", "0.25 | 1.27 | 0.213 | 1.614", "0.50 | 2.53 | 0.662 | 0.753", "0.75 | 3.80 | 1.208 | 0.198", "1.00 | 5.07 | 1.829 | 0.000", "1.21 | 6.15 | 2.365 | 0.161", "1.41 | 7.16 | (3.026) | 0.586", "1.63 | 8.24 | – | 1.579", "1.76 | 8.92 | – | 2.645"]}, "host_crystal": {"primitive_cell_Å": ["5.1136 0.0000 -0.0068", "0.0000 5.1816 0.0000", "-0.8647 0.0000 5.2237"], "supercell_matrix": [[-1, 2, -1], [1, 2, 1], [2, -1, -1]], "nearest_image_Å": 12.4, "means_over_directions_in_r²SCAN": {"optical_permittivity": 4.55, "static_permittivity": 17.6, "mean_longitudinal_optical_phonon_meV": 83}, "masses_of_one_band_and_valley_in_HSE06": {"electron": {"density_of_states": 1.6, "harmonic_mean": 1.3}, "hole": {"density_of_states": 3.1, "harmonic_mean": 2.7}}}, "notes_on_the_results": {"notes_with_values_in_HSE06_unless_they_name_another_method": ["At the other charge's structure C_O–Li_i(+1) has a lower electronic state than the one whose values are given: by 0.53 eV in HSE06 (net spin 2 μB), 0.73 eV in DD-r²SCAN (net spin 2 μB), 0.68 eV in HISS (net spin 2 μB) and 0.52 eV in r²SCAN (net spin 2 μB).", "This C_O–Li_i(0) lies 0.28 eV above the lowest that was found at that charge, and so is metastable. The level between the two charges' lowest states is at 2.66 eV from the valence band's edge.", "In HSE06, DD-r²SCAN and HISS the carrier changes its orbital on the defect between the minima. The curves keep to one orbital, so barriers beyond that change are less sure.", "In DD-r²SCAN and HISS the level stops moving along the line before it reaches the valence band. An excited state, which an extended curve may follow, or other motions could still take it there, so this doesn't show that holes are captured slowly.", "In r²SCAN an atom ended over 0.25 Å from its start, so the values are for another structure than HSE06's."]}, "run_times": ["HSE06 relaxation and search for lower electronic states in our DFT code, 4 runs (145 atoms): 35 to 493 s each on one H100.", "HSE06 in our DFT code: both charges' relaxations, the points of both curves, and the searches for lower electronic states (145 atoms): 288 s on one H100.", "HSE06 relaxation of the perfect supercell, and band edges in the primitive cell, in our DFT code (144 atoms): 19 s on one H200.", "HSE06 electron–phonon couplings with the band edges in our DFT code (145 atoms): 176 s on one H100.", "DD-r²SCAN in our DFT code: both charges' relaxations, the points of both curves, and the searches for lower electronic states (145 atoms): 433 s on one H100.", "DD-r²SCAN relaxation of the perfect supercell, and band edges in the primitive cell, in our DFT code (144 atoms): 17 s on one H200.", "HISS in our DFT code: both charges' relaxations, the points of both curves, and the searches for lower electronic states (145 atoms): 366 s on one H100.", "HISS relaxation of the perfect supercell, and band edges in the primitive cell, in our DFT code (144 atoms): 49 s on one H200.", "r²SCAN in our DFT code: both charges' relaxations, the points of both curves, and the searches for lower electronic states (145 atoms): 1,560 s on 32 vCPUs (AMD EPYC 9755).", "r²SCAN relaxation of the perfect supercell, and band edges in the primitive cell, in our DFT code (144 atoms): 20 s on 32 vCPUs (AMD EPYC)."]}